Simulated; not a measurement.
{"formula": "KNpO2(CO3)", "space_group": "P6_3/mmc", "property": "Bader charges", "method": {"name": "r²SCAN+U (U = 1 eV on Np), with Bader's analysis of the density", "program": "our DFT code", "known_error": "In our tests on over 100 crystals, our DFT code's and VASP's mean charges of an element differed by 0.01 e in the median, and by about 0.3 e at most, in perchlorates, where our DFT code's match a calculation with all the electrons."}, "notes": ["Sites are numbered by element in the order of the structure's list, and are given only where an element's atoms differ by 0.05 e or more.", "A Bader charge is not an oxidation state: in a salt it's usually smaller, and in an alloy it also counts how the atoms share the space.", "Our own script averages the atoms' charges, and gives any maximum of the density on a bond between two like atoms of a non-metal or metalloid to those atoms.", "The values leave out spin–orbit coupling.", "The remaining notes are on the crystal's structure and ground state.", "The ground state's moments on neptunium are the spins alone, without the orbital moments that spin–orbit coupling brings. The real moments on neptunium, and their order, may be quite different, or they may vanish.", "r²SCAN+U can choose the wrong magnetic order, or give one to a crystal that really has none."], "caution": "The crystal's structure or ground state is in some doubt; see the notes after the results.", "values": {"mean_charges_e": {"K": 0.89, "Np": 2.63, "C": 2.36, "O": -1.18}, "charges_of_unlike_sites_e": {"O1": -1.0, "O2": -1.3}, "mean_basin_volumes_Å3": {"K": 19.1, "Np": 15.7, "C": 3.0, "O": 15.1}}, "structure": {"cell": {"a": 5.117, "c": 10.021}, "sites": [["K", "2a", 0, 0, 0], ["Np", "2c", "1/3", "2/3", 0.25], ["C", "2d", "1/3", "2/3", 0.75], ["O", "4f", "1/3", "2/3", 0.0689], ["O", "6h", 0.8115, 0.623, 0.25]], "relaxed_in": "r²SCAN+U (U = 1 eV on Np)", "starting_structure": "a calculated one, made by putting other elements into a structure from the Materials Project or the Crystallography Open Database and relaxing it with the learned potential PET-OMat"}, "ground_state": {"method": "r²SCAN+U", "program": "our DFT code", "energy_above_hull_meV_per_atom": 0, "magnetic_order": "antiferromagnetic", "kind_of_order_is_decided_in_this_method": false}, "notes_on_the_results": {"notes": ["The remaining notes are on the crystal's structure and ground state.", "The magnetic order is undecided, since the lowest states are too close to rank with confidence.", "An order of the f orbitals strains the crystal by up to 0.3% and shifts atoms by up to 0.02 Å, which is averaged out in the structure that is given."]}, "run_times": {"this_property": ["Our DFT code, r²SCAN+U single point with Bader charges (16 atoms, 180 k-points, spin-polarised): 2.0 min on 16 vCPUs (Intel Xeon)."]}}